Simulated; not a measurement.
{"formula": "Zr5Ti7O24", "space_group": "P2", "property": "band gap", "method": {"name": "HSE06, without phonons or spin–orbit coupling, but for the values that name the coupling", "program": "dft"}, "values": {"band_gap_eV": 4.53, "gap_type": "direct", "valence_top_at": "Γ", "conduction_bottom_at": "Γ", "least_direct_gap_eV": 4.53, "band_gap_with_spin_orbit_eV": 4.52}, "structure": {"cell": {"a": 4.804, "b": 5.488, "c": 14.972, "beta": 92.28}, "sites": [["Zr", "1a", 0, 0, 0], ["Zr", "1b", 0, 0.4078, 0.5], ["Zr", "1c", 0.5, 0.4903, 0], ["Zr", "2e", 0.0207, 0.9733, 0.3349], ["Ti", "1d", 0.5, 0.8621, 0.5], ["Ti", "2e", 0.024, 0.382, 0.1716], ["Ti", "2e", 0.4742, 0.5033, 0.6698], ["Ti", "2e", 0.4783, 0.8814, 0.834], ["O", "2e", 0.1919, 0.3035, 0.9349], ["O", "2e", 0.197, 0.0775, 0.7815], ["O", "2e", 0.2201, 0.2861, 0.6152], ["O", "2e", 0.2209, 0.5853, 0.7682], ["O", "2e", 0.2464, 0.0836, 0.4479], ["O", "2e", 0.2574, 0.3019, 0.276], ["O", "2e", 0.2423, 0.7638, 0.5922], ["O", "2e", 0.2741, 0.0939, 0.1084], ["O", "2e", 0.2714, 0.588, 0.113], ["O", "2e", 0.2812, 0.7942, 0.9378], ["O", "2e", 0.2915, 0.5891, 0.4279], ["O", "2e", 0.3386, 0.8048, 0.2728]], "relaxed_in": "r²SCAN", "starting_structure": "a calculated one from the Alexandria database"}, "ground_state": {"method": "r²SCAN", "program": "dft", "energy_above_hull_meV_per_atom": 27, "band_gap_eV": 3.3, "magnetic_order": "none"}, "notes_on_the_results": {"notes": ["The gap with spin–orbit coupling is HSE06's, less the 0.01 eV that the coupling takes from the gap in r²SCAN on this structure.", "The remaining notes are on the crystal's structure and ground state.", "Another structure of this formula, one from the Materials Project in space group Pc, lies 13 meV per atom below the crystal."], "on_the_method": {"known_error": "In our tests on 35 oxides of early transition metals to which it gave over 4 eV, HSE06's gap was always wider than the measured one, mostly an edge of absorption, by 1.0 eV on average."}}, "run_times": {"this_property": ["HSE06 single point with band energies (36 atoms, 18 k-points, bands at 7 k-points): 86 s on 16 vCPUs (AMD EPYC).", "r²SCAN+SOC single point with band energies (36 atoms, 24 k-points, with a search for the band edges over many further k-points): 2.6 min on 16 vCPUs (AMD EPYC).", "Together these used 65 vCPU-minutes.", "Of these, the runs added for a study of the band edges with spin–orbit coupling (methods run: r²SCAN+SOC) used 42 vCPU-minutes.", "A calculation may also rest on runs that weren't added for it."]}}